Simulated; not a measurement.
{"material": "Er on Ga₂AsP(110)", "family": "semiconductors under one contact", "design": {"semiconductor": "Ga2AsP", "face": "(110)", "contact": "Er"}, "name": "Er on Ga₂AsP(110)", "semiconductor": "Ga2AsP", "semiconductor_face": "(110)", "contact": "Er", "contact_structure": "hcp", "contact_space_group": "P6_3/mmc", "spin": "none, so any magnetic order is left out", "terminating_element": null, "segregated_element": null, "method": "Periodic cells of alternating semiconductor and contact, each with two interfaces and its own orientation of the contact, which takes the strain. The learned potential PET-MAD chose each cell's endings and arrangement. Our DFT code then relaxed all but the semiconductor's middle in r²SCAN (PAW, 480 eV). A barrier joins r²SCAN's Fermi level to the bulk's HSE06 band edges through the electrostatic potential in that middle, with spin–orbit coupling in the valence edge. It and the interface energy are means of the cell's two interfaces. The interface energy is against the bulk semiconductor and the strained contact, whose strain energy is the learned potential's, at the chemical potentials given, and against the pure element for any added atoms. A relaxation has settled once its forces are under 0.12 eV/Å and the next step promises under 0.03 eV, or once they are under 0.35 eV/Å and two steps have gained under 0.03 eV.", "check_against_measurements": {"summary": "The calculated electron barriers were compared with 84 published values, for cleanly laid metals and a few silicides on 16 semiconductors, and their difference between two semiconductors under one contact was 0.42 eV off (root mean square), or 0.38 eV without two partly finished cases. Diamond, SiC, GaN and ZnO were then set aside, as their barriers had been 0.6 to 1.2 eV off in separate checks of changing the contact, and on the other eleven it was 0.30 eV off, against 0.58 eV for predicting none, with barriers that were 0.16 eV too low on average, and nearly 0.4 eV on ZnS, ZnTe and CdTe. The difference between two contacts on one III–V crystal was worse than predicting none, and so was that between two nitrides or other such compounds on Si or Ge. On Ge, counting a later comparison, six of the seven contacts that were calculated under 0.35 eV measure 0.49 to 0.60. The ordered alloys, InAs, GaSb, AlSb, AlP, BP, BAs, BeTe, CdSe, the polar faces of CdS, compound contacts on any of these but Si and Ge, hole barriers, interface energies and the effect of changing the face are unchecked.", "properties": {"electron barrier": {"bar": "missed, with an error in a change of 0.42 eV, against a bar of 0.40 and 1.50 for predicting no change, once two partly finished cases are counted", "least_change_taken_as_resolved": "0.45 eV"}}, "failed": {"a barrier's change between two contacts on one III–V crystal": "an error in a change of 0.22 eV, against a bar of 0.40 and 0.17 for predicting no change", "a barrier's change between two nitrides or other such compounds on Si or Ge": "an error in a change of 0.36 eV, against a bar of 0.40 and 0.26 for predicting no change"}}, "notes": ["arsenic's chemical potential is against its layers as r²SCAN relaxed them, which lie much further apart than in grey arsenic", "the 4f electrons of Er are held in the core, as for a trivalent atom", "every interface is clean and at 0 K; the search lets the outer 3 to 4 Å of each crystal mix, which for a reactive metal can take up most or all of the contact, as that may be only 11 Å thick", "the search is short and can miss the lowest arrangement, and the barriers have no image lowering or band bending", "the k-mesh is shifted to leave out the zone's centre, so states at a band's very edge aren't sampled; a negative barrier means that the Fermi level lies in the band, and its size is rough", "VASP supplied the band edges' small steps from the k-mesh to the true extrema, and the spin–orbit shift", "the learned potential was given Y in place of Er", "Ga₂AsP is an ordered crystal, which stands for the alloy with equal parts"], "caution": "Some of these results are doubtful; see the notes after them.", "electron_barrier_eV": 0.77, "hole_barrier_eV": 1.03, "hse06_band_gap_eV": 1.81, "interface_energy_J_per_m2": -2.57, "values_are": "means over the cells", "cells_without_a_result": 0, "barrier_standard_error_eV": 0.14, "barrier_standard_error_is": "from the difference between a cell's two interfaces", "chemical_potentials_against_the_elements_eV": {"Ga": -0.32, "As": -0.64, "P": -0.64, "Er": 0.0}, "cells": [{"contact_face": "(0001)", "contact_strains_percent": [3.8, -5.3], "area_angstrom2": 109.3, "formula": "As38Er51Ga67P34", "electron_barrier_eV": 0.75, "hole_barrier_eV": 1.06, "interface_energy_J_per_m2": -2.58, "rough_electron_barriers_at_the_semiconductors_upper_and_lower_faces_from_the_field_in_its_middle_eV": [0.99, 0.51], "k_mesh": [4, 2, 1], "largest_force_eV_per_angstrom": 0.057, "relaxation_settled": true, "thickest_mixed_layer_angstrom": 6.2, "contact_atoms": 51, "contact_atoms_over_3.6_angstrom_from_the_semiconductors": 8, "structure_from_the_learned_potential": {"lattice_angstrom": [[3.93, 5.561, 0.0], [-11.791, 11.122, 0.0], [-0.779, 0.483, 41.864]], "species": ["Er", "Er", "Er", "Er", "Er", "Er", "Er", "Er", "Er", "Er", "As", "As", "Ga", "As", "Ga", "Er", "Ga", "Er", "Er", "Er", "Er", "Er", "Er", "Ga", "As", "As", "As", "Er", "As", "Er", "Er", "P", "P", "Ga", "P", "P", "Ga", "P", "Ga", "Ga", "Ga", "Ga", "Ga", "Ga", "Ga", "As", "Ga", "As", "As", "As", "As", "Ga", "P", "Ga", "P", "Ga", "P", "Ga", "P", "Ga", "P", "As", "Ga", "As", "Ga", "As", "Ga", "As", "Ga", "As", "Ga", "Ga", "P", "Ga", "P", "Ga", "P", "Ga", "P", "Ga", "P", "As", "Ga", "As", "Ga", "As", "Ga", "As", "Ga", "As", "Ga", "Ga", "P", "Ga", "P", "Ga", "P", "Ga", "P", "Ga", "P", "As", "Ga", "As", "Ga", "As", "Ga", "As", "Ga", "As", "Ga", "Ga", "P", "Ga", "P", "Ga", "P", "Ga", "P", "Ga", "P", "As", "As", "As", "As", "As", "Ga", "Ga", "Ga", "Ga", "Ga", "Ga", "Ga", "Ga", "P", "Ga", "P", "Ga", "P", "P", "P", "As", "As", "Ga", "Ga", "Ga", "As", "Er", "Er", "Er", "As", "Ga", "As", "Er", "Er", "Ga", "Er", "Er", "Ga", "As", "Er", "Er", "Er", "Er", "Ga", "Ga", "P", "P", "P", "Er", "Er", "Er", "Er", "Er", "Er", "Er", "Er", "Er", "P", "Er", "Er", "Er", "Er", "Er", "Er", "Er", "Er", "Er", "Er", "Er"], "cartesian_positions_angstrom": [[-6.085, 15.099, -18.063], [-1.224, 7.593, -17.483], [-2.647, 10.745, -17.572], [-3.038, 4.717, -16.746], [-6.589, 10.897, -17.146], [0.677, 4.941, -15.466], [-9.012, 13.185, -16.657], [2.894, 7.517, -16.923], [-4.472, 7.917, -16.288], [-4.143, 13.255, -16.079], [3.247, 4.773, -16.73], [-2.275, 12.847, -14.015], [0.597, 7.874, -14.946], [0.748, 2.099, -14.654], [-1.995, 6.91, -14.612], [-10.234, 10.364, -14.664], [-6.751, 12.936, -14.831], [-6.352, 10.111, -13.99], [-2.014, 10.008, -14.096], [-1.906, 4.247, -13.327], [2.931, 6.4, -12.691], [-9.024, 13.525, -12.592], [-4.786, 13.025, -12.442], [-8.473, 10.409, -12.14], [-4.135, 10.147, -12.127], [0.71, 4.562, -12.257], [-4.224, 4.494, -11.87], [-0.302, 7.309, -12.129], [-7.05, 15.48, -11.898], [-3.986, 7.278, -12.269], [-6.221, 9.652, -10.337], [1.989, 7.016, -10.026], [-9.954, 12.925, -9.851], [-8.185, 11.522, -9.912], [-5.885, 12.542, -9.856], [-5.808, 6.991, -9.772], [-7.714, 16.818, -9.807], [-1.976, 6.863, -9.932], [-3.809, 11.246, -9.812], [0.141, 5.47, -9.853], [-3.905, 5.494, -9.698], [-1.913, 2.671, -7.953], [-5.876, 13.834, -7.882], [-1.958, 8.161, -7.942], [-9.793, 13.972, -7.781], [-7.887, 9.782, -7.894], [-5.921, 8.234, -7.705], [-3.906, 9.664, -7.903], [-7.792, 15.342, -7.868], [-0.013, 4.184, -7.838], [-3.93, 4.044, -7.824], [-7.843, 11.185, -5.88], [-5.89, 12.523, -5.911], [-3.906, 5.557, -5.899], [-1.983, 6.938, -5.907], [-3.967, 11.14, -5.91], [-5.9, 6.88, -5.844], [0.028, 0.066, -5.885], [-9.798, 12.537, -5.896], [-0.003, 5.635, -5.876], [1.984, 6.953, -5.932], [-7.861, 9.732, -3.931], [-5.896, 13.854, -3.931], [-3.93, 4.171, -3.931], [-1.965, 8.293, -3.931], [-3.93, 9.732, -3.931], [-5.896, 8.293, -3.931], [-7.861, 15.294, -3.931], [-9.826, 13.854, -3.931], [0.0, 4.171, -3.931], [-1.965, 2.732, -3.931], [-7.861, 11.171, -1.965], [-5.896, 12.512, -1.965], [-3.93, 5.61, -1.965], [-1.965, 6.951, -1.965], [-3.93, 11.171, -1.965], [-5.896, 6.951, -1.965], [0.0, 0.049, -1.965], [-9.826, 12.512, -1.965], [0.0, 5.61, -1.965], [1.965, 6.951, -1.965], [-7.861, 9.732, 0.0], [-5.896, 13.854, 0.0], [-3.93, 4.171, 0.0], [-1.965, 8.293, 0.0], [-3.93, 9.732, 0.0], [-5.896, 8.293, 0.0], [-7.861, 15.294, 0.0], [-9.826, 13.854, 0.0], [0.0, 4.171, 0.0], [-1.965, 2.732, 0.0], [-7.861, 11.171, 1.965], [-5.896, 12.512, 1.965], [-3.93, 5.61, 1.965], [-1.965, 6.951, 1.965], [-3.93, 11.171, 1.965], [-5.896, 6.951, 1.965], [0.0, 0.049, 1.965], [-9.826, 12.512, 1.965], [0.0, 5.61, 1.965], [1.965, 6.951, 1.965], [-7.861, 9.732, 3.931], [-5.896, 13.854, 3.931], [-3.93, 4.171, 3.931], [-1.965, 8.293, 3.931], [-3.93, 9.732, 3.931], [-5.896, 8.293, 3.931], [-7.861, 15.294, 3.931], [-9.826, 13.854, 3.931], [0.0, 4.171, 3.931], [-1.965, 2.732, 3.931], [-7.866, 11.144, 5.917], [-5.91, 12.499, 5.879], [-3.942, 5.633, 5.873], [-1.959, 6.951, 5.891], [-3.938, 11.161, 5.907], [-5.908, 6.954, 5.895], [-0.005, 0.026, 5.918], [-9.83, 12.492, 5.9], [0.011, 5.611, 5.886], [1.97, 6.958, 5.894], [-3.951, 4.199, 7.825], [0.046, 4.128, 7.871], [-3.964, 9.727, 7.879], [-7.872, 9.701, 7.891], [-7.879, 15.282, 7.898], [-1.988, 8.336, 7.828], [-5.913, 8.271, 7.884], [-5.906, 13.841, 7.83], [-1.993, 2.797, 7.809], [-9.775, 13.773, 7.911], [-0.027, 5.946, 9.406], [-3.932, 5.674, 9.749], [-7.879, 11.022, 9.932], [-1.985, 7.054, 9.822], [-3.89, 11.112, 9.883], [-5.915, 7.01, 9.886], [-7.906, 16.781, 9.829], [-5.922, 12.428, 9.727], [1.953, 7.093, 9.814], [-9.827, 12.479, 9.89], [-3.735, 4.407, 11.87], [-3.787, 9.854, 11.979], [-7.641, 9.852, 12.13], [-5.993, 13.8, 11.633], [-1.993, 2.678, 11.998], [-8.272, 15.73, 11.992], [-5.74, 6.37, 12.588], [-1.753, 7.923, 12.508], [-9.664, 13.38, 12.522], [-7.235, 12.257, 13.344], [-7.536, 8.392, 14.191], [-0.406, 5.611, 13.886], [-5.083, 10.638, 14.293], [2.349, 6.269, 14.168], [-3.798, 7.663, 14.767], [-6.471, 15.137, 14.066], [-3.088, 4.664, 14.68], [-2.125, 9.63, 15.142], [-10.695, 12.263, 14.952], [-6.282, 6.712, 16.163], [0.414, 3.711, 15.798], [-0.856, 7.238, 16.236], [-8.118, 12.201, 16.127], [-6.888, 9.516, 16.568], [-8.477, 15.031, 16.249], [-2.126, 2.546, 16.501], [-3.425, 6.398, 16.98], [-5.164, 11.757, 17.099], [-3.985, 9.233, 17.509], [0.013, 0.81, 17.604], [-5.599, 14.506, 17.424], [-0.852, 10.084, 18.605], [-6.706, 10.768, 19.268], [0.949, 6.537, 19.187], [-1.414, 4.057, 18.788], [-3.38, 12.599, 19.412], [2.243, 3.287, 18.924], [-9.299, 11.592, 18.793], [-2.383, 7.097, 19.57], [-1.386, 5.277, 22.353], [0.146, 8.587, 21.72], [-3.481, 9.684, 21.322], [-0.81, 12.025, 22.081], [-5.539, 12.492, 22.155], [-8.735, 12.484, 21.728], [-7.002, 9.096, 22.46], [-6.615, 15.352, 20.534], [1.887, 4.787, 22.234], [-0.23, 1.975, 21.303]]}, "structure_relaxed_in_r2scan": {"lattice_angstrom": [[3.93, 5.561, 0.0], [-11.791, 11.122, 0.0], [-0.683, 0.662, 41.386]], "species": ["Er", "Er", "Er", "Er", "Er", "Er", "Er", "Er", "Er", "Er", "As", "As", "Ga", "As", "Ga", "Er", "Ga", "Er", "Er", "Er", "Er", "Er", "Er", "Ga", "As", "As", "As", "Er", "As", "Er", "Er", "P", "P", "Ga", "P", "P", "Ga", "P", "Ga", "Ga", "Ga", "Ga", "Ga", "Ga", "Ga", "As", "Ga", "As", "As", "As", "As", "Ga", "P", "Ga", "P", "Ga", "P", "Ga", "P", "Ga", "P", "As", "Ga", "As", "Ga", "As", "Ga", "As", "Ga", "As", "Ga", "Ga", "P", "Ga", "P", "Ga", "P", "Ga", "P", "Ga", "P", "As", "Ga", "As", "Ga", "As", "Ga", "As", "Ga", "As", "Ga", "Ga", "P", "Ga", "P", "Ga", "P", "Ga", "P", "Ga", "P", "As", "Ga", "As", "Ga", "As", "Ga", "As", "Ga", "As", "Ga", "Ga", "P", "Ga", "P", "Ga", "P", "Ga", "P", "Ga", "P", "As", "As", "As", "As", "As", "Ga", "Ga", "Ga", "Ga", "Ga", "Ga", "Ga", "Ga", "P", "Ga", "P", "Ga", "P", "P", "P", "As", "As", "Ga", "Ga", "Ga", "As", "Er", "Er", "Er", "As", "Ga", "As", "Er", "Er", "Ga", "Er", "Er", "Ga", "As", "Er", "Er", "Er", "Er", "Ga", "Ga", "P", "P", "P", "Er", "Er", "Er", "Er", "Er", "Er", "Er", "Er", "Er", "P", "Er", "Er", "Er", "Er", "Er", "Er", "Er", "Er", "Er", "Er", "Er"], "cartesian_positions_angstrom": [[-6.05, 14.98, -17.866], [-1.286, 7.528, -17.364], [-2.671, 10.776, -17.529], [-3.154, 4.693, -16.68], [-6.489, 10.96, -17.057], [0.675, 4.952, -15.457], [-8.975, 13.146, -16.462], [2.847, 7.581, -16.638], [-4.432, 7.976, -16.186], [-4.097, 13.204, -15.973], [3.308, 4.796, -16.674], [-2.24, 12.881, -13.956], [0.511, 7.871, -14.888], [0.768, 2.087, -14.514], [-2.066, 6.965, -14.528], [-10.298, 10.35, -14.59], [-6.7, 12.976, -14.708], [-6.454, 10.145, -13.972], [-2.018, 10.05, -14.096], [-1.878, 4.242, -13.419], [2.908, 6.424, -12.597], [-8.989, 13.496, -12.545], [-4.745, 13.02, -12.421], [-8.533, 10.393, -12.111], [-4.121, 10.144, -12.15], [0.705, 4.586, -12.25], [-4.17, 4.475, -11.914], [-0.368, 7.308, -12.154], [-7.123, 15.467, -11.841], [-3.975, 7.284, -12.237], [-6.248, 9.657, -10.44], [1.982, 7.028, -9.986], [-9.963, 12.908, -9.853], [-8.198, 11.473, -9.864], [-5.887, 12.513, -9.865], [-5.826, 7.011, -9.817], [-7.732, 16.813, -9.793], [-1.98, 6.881, -9.928], [-3.817, 11.23, -9.845], [0.134, 5.504, -9.873], [-3.916, 5.496, -9.74], [-1.916, 2.697, -7.939], [-5.869, 13.812, -7.898], [-1.965, 8.177, -7.939], [-9.803, 13.964, -7.796], [-7.879, 9.767, -7.896], [-5.915, 8.244, -7.755], [-3.909, 9.681, -7.923], [-7.798, 15.335, -7.862], [-0.004, 4.204, -7.848], [-3.936, 4.069, -7.83], [-7.848, 11.176, -5.896], [-5.887, 12.515, -5.903], [-3.912, 5.57, -5.902], [-1.981, 6.95, -5.9], [-3.954, 11.137, -5.924], [-5.896, 6.898, -5.858], [0.028, 0.065, -5.89], [-9.802, 12.538, -5.895], [-0.005, 5.643, -5.887], [1.985, 6.961, -5.924], [-7.861, 9.732, -3.931], [-5.896, 13.854, -3.931], [-3.93, 4.171, -3.931], [-1.965, 8.293, -3.931], [-3.93, 9.732, -3.931], [-5.896, 8.293, -3.931], [-7.861, 15.294, -3.931], [-9.826, 13.854, -3.931], [0.0, 4.171, -3.931], [-1.965, 2.732, -3.931], [-7.861, 11.171, -1.965], [-5.896, 12.512, -1.965], [-3.93, 5.61, -1.965], [-1.965, 6.951, -1.965], [-3.93, 11.171, -1.965], [-5.896, 6.951, -1.965], [0.0, 0.049, -1.965], [-9.826, 12.512, -1.965], [0.0, 5.61, -1.965], [1.965, 6.951, -1.965], [-7.861, 9.732, 0.0], [-5.896, 13.854, 0.0], [-3.93, 4.171, 0.0], [-1.965, 8.293, 0.0], [-3.93, 9.732, 0.0], [-5.896, 8.293, 0.0], [-7.861, 15.294, 0.0], [-9.826, 13.854, 0.0], [0.0, 4.171, 0.0], [-1.965, 2.732, 0.0], [-7.861, 11.171, 1.965], [-5.896, 12.512, 1.965], [-3.93, 5.61, 1.965], [-1.965, 6.951, 1.965], [-3.93, 11.171, 1.965], [-5.896, 6.951, 1.965], [0.0, 0.049, 1.965], [-9.826, 12.512, 1.965], [0.0, 5.61, 1.965], [1.965, 6.951, 1.965], [-7.861, 9.732, 3.931], [-5.896, 13.854, 3.931], [-3.93, 4.171, 3.931], [-1.965, 8.293, 3.931], [-3.93, 9.732, 3.931], [-5.896, 8.293, 3.931], [-7.861, 15.294, 3.931], [-9.826, 13.854, 3.931], [0.0, 4.171, 3.931], [-1.965, 2.732, 3.931], [-7.861, 11.143, 5.931], [-5.903, 12.504, 5.884], [-3.948, 5.635, 5.885], [-1.966, 6.961, 5.903], [-3.934, 11.16, 5.922], [-5.908, 6.965, 5.907], [-0.002, 0.024, 5.928], [-9.828, 12.496, 5.9], [0.003, 5.618, 5.898], [1.974, 6.959, 5.89], [-3.96, 4.213, 7.845], [0.044, 4.126, 7.87], [-3.959, 9.742, 7.91], [-7.862, 9.71, 7.907], [-7.871, 15.27, 7.905], [-1.987, 8.332, 7.863], [-5.904, 8.269, 7.92], [-5.891, 13.832, 7.85], [-2.001, 2.804, 7.806], [-9.774, 13.768, 7.912], [-0.027, 5.926, 9.459], [-3.942, 5.67, 9.792], [-7.843, 11.026, 9.985], [-1.99, 7.044, 9.872], [-3.888, 11.154, 9.923], [-5.906, 7.028, 9.941], [-7.92, 16.756, 9.854], [-5.919, 12.469, 9.772], [1.965, 7.085, 9.785], [-9.837, 12.441, 9.869], [-3.723, 4.394, 11.892], [-3.759, 9.863, 11.996], [-7.642, 9.899, 12.224], [-6.03, 13.935, 11.622], [-2.074, 2.58, 11.998], [-8.35, 15.704, 12.011], [-5.738, 6.312, 12.638], [-1.755, 7.949, 12.542], [-9.562, 13.295, 12.447], [-7.145, 12.299, 13.385], [-7.512, 8.401, 14.235], [-0.389, 5.605, 13.929], [-5.024, 10.657, 14.316], [2.346, 6.294, 14.176], [-3.756, 7.616, 14.773], [-6.561, 15.113, 14.122], [-3.049, 4.677, 14.686], [-2.086, 9.615, 15.138], [-10.672, 12.291, 14.811], [-6.24, 6.678, 16.121], [0.494, 3.701, 15.78], [-0.803, 7.22, 16.218], [-8.14, 12.16, 16.067], [-6.892, 9.476, 16.537], [-8.423, 14.964, 16.414], [-2.078, 2.577, 16.383], [-3.405, 6.39, 16.94], [-5.112, 11.731, 17.027], [-4.004, 9.205, 17.492], [0.022, 0.832, 17.415], [-5.568, 14.417, 17.438], [-0.865, 10.081, 18.438], [-6.737, 10.917, 19.112], [1.038, 6.45, 19.226], [-1.445, 4.002, 18.714], [-3.224, 12.659, 19.243], [1.998, 3.143, 18.869], [-9.347, 11.526, 18.588], [-2.251, 7.1, 19.416], [-1.313, 5.317, 22.121], [0.104, 8.791, 21.498], [-3.45, 9.786, 21.071], [-0.747, 12.141, 21.756], [-5.532, 12.802, 21.711], [-8.832, 12.34, 21.51], [-6.873, 9.229, 22.242], [-6.988, 15.499, 20.211], [1.926, 4.541, 22.076], [-0.356, 1.925, 21.484]]}}, {"contact_face": "(0001)", "contact_strains_percent": [3.8, -5.3], "area_angstrom2": 109.3, "formula": "As37Er50Ga70P36", "electron_barrier_eV": 0.88, "hole_barrier_eV": 0.93, "interface_energy_J_per_m2": -2.68, "rough_electron_barriers_at_the_semiconductors_upper_and_lower_faces_from_the_field_in_its_middle_eV": [0.7, 1.06], "depth_of_the_deepest_atom_whose_bonding_differs_from_the_bulks_angstrom": 4.0, "k_mesh": [4, 2, 1], "largest_force_eV_per_angstrom": 0.088, "relaxation_settled": true, "thickest_mixed_layer_angstrom": 8.5, "contact_atoms": 50, "contact_atoms_over_3.6_angstrom_from_the_semiconductors": 3, "structure_from_the_learned_potential": {"lattice_angstrom": [[-7.861, 5.561, 0.0], [-3.93, -11.122, 0.0], [-4.162, 1.221, 41.505]], "species": ["As", "Er", "Er", "Er", "Er", "Er", "Er", "Er", "Er", "Er", "Er", "As", "As", "As", "As", "Ga", "As", "P", "Er", "Er", "Er", "Er", "P", "Er", "Er", "Er", "Er", "Ga", "P", "Er", "Ga", "P", "Ga", "P", "Ga", "Ga", "P", "Ga", "Er", "Ga", "Ga", "Ga", "Ga", "Ga", "Ga", "Ga", "As", "As", "As", "As", "As", "Ga", "P", "Ga", "P", "Ga", "P", "Ga", "P", "Ga", "P", "As", "Ga", "As", "Ga", "As", "Ga", "As", "Ga", "As", "Ga", "Ga", "P", "Ga", "P", "Ga", "P", "Ga", "P", "Ga", "P", "As", "Ga", "As", "Ga", "As", "Ga", "As", "Ga", "As", "Ga", "Ga", "P", "Ga", "P", "Ga", "P", "Ga", "P", "Ga", "P", "As", "Ga", "As", "Ga", "As", "Ga", "As", "Ga", "As", "Ga", "Ga", "P", "Ga", "P", "Ga", "P", "Ga", "P", "Ga", "P", "As", "As", "As", "As", "As", "Ga", "Ga", "Ga", "Ga", "Ga", "Ga", "Ga", "Ga", "Ga", "P", "P", "P", "P", "Ga", "P", "As", "Ga", "Ga", "As", "As", "Ga", "As", "Ga", "Ga", "As", "Er", "Er", "Ga", "Ga", "P", "P", "Er", "P", "Er", "Er", "Er", "Er", "Ga", "Er", "Er", "P", "Er", "Ga", "Er", "P", "As", "Er", "Ga", "Er", "Er", "Er", "Er", "Er", "Er", "Er", "Er", "Ga", "Er", "Er", "Er", "Er", "Er", "Er", "Er", "Er", "Er", "Er"], "cartesian_positions_angstrom": [[-5.528, 0.428, -17.647], [-9.783, -2.987, -17.074], [-7.313, 2.392, -16.613], [-4.863, -7.168, -16.755], [-6.488, -4.21, -16.989], [-2.442, -4.777, -16.487], [-0.844, 0.167, -16.433], [-9.201, -6.145, -15.974], [-3.911, -1.599, -16.142], [-3.614, 2.034, -16.06], [-7.227, -1.063, -15.581], [-4.639, -4.808, -14.848], [-7.387, 4.126, -14.28], [-4.731, -8.839, -14.433], [-8.446, -3.558, -14.577], [-1.761, -2.504, -14.446], [-8.556, 0.746, -13.778], [-5.146, -1.044, -13.612], [-5.764, 1.761, -13.479], [-2.695, -6.895, -13.79], [-6.906, -5.785, -13.472], [-2.542, 0.072, -13.234], [-7.219, -8.416, -12.982], [-10.574, -4.768, -12.789], [-3.883, -3.356, -12.488], [-7.261, -1.292, -11.801], [-8.211, 3.024, -11.552], [-5.35, 4.095, -11.415], [-9.835, -2.378, -11.304], [-4.889, -8.321, -11.188], [-5.435, -5.499, -11.03], [-1.17, 0.074, -10.943], [-5.496, 1.575, -10.445], [-5.799, -3.253, -10.367], [-7.195, -7.188, -10.167], [-3.162, -6.07, -10.069], [-1.944, -4.057, -9.865], [-3.218, 0.882, -9.61], [-8.275, -4.45, -9.845], [-7.559, 0.675, -9.388], [-10.973, -5.512, -9.602], [-5.946, 2.58, -7.87], [-6.059, -8.449, -7.93], [-10.041, -3.173, -7.91], [-5.77, -2.538, -8.0], [-2.033, -2.766, -7.835], [-3.79, -1.113, -8.002], [-3.94, -7.069, -7.917], [-7.942, -1.386, -8.034], [-8.01, -6.86, -7.836], [-7.829, 4.127, -7.814], [-7.822, -5.451, -5.854], [-5.889, 1.335, -5.86], [-7.869, 0.002, -5.932], [-9.822, -4.196, -5.798], [-3.949, -5.523, -5.939], [-1.957, 1.421, -5.89], [-3.896, 0.05, -5.878], [-5.861, -4.074, -6.039], [-3.936, -11.075, -5.865], [-1.972, -4.182, -5.924], [-7.861, -6.951, -3.931], [-5.896, 2.732, -3.931], [-7.861, -1.39, -3.931], [-9.826, -2.83, -3.931], [-3.93, -6.951, -3.931], [-5.896, -8.391, -3.931], [-3.93, -1.39, -3.931], [-5.896, -2.83, -3.931], [-7.861, 4.171, -3.931], [-1.965, -2.83, -3.931], [-7.861, -5.512, -1.965], [-5.896, 1.39, -1.965], [-7.861, 0.049, -1.965], [-9.826, -4.171, -1.965], [-3.93, -5.512, -1.965], [-1.965, 1.39, -1.965], [-3.93, 0.049, -1.965], [-5.896, -4.171, -1.965], [-3.93, -11.073, -1.965], [-1.965, -4.171, -1.965], [-7.861, -6.951, 0.0], [-5.896, 2.732, 0.0], [-7.861, -1.39, 0.0], [-9.826, -2.83, 0.0], [-3.93, -6.951, 0.0], [-5.896, -8.391, 0.0], [-3.93, -1.39, 0.0], [-5.896, -2.83, 0.0], [-7.861, 4.171, 0.0], [-1.965, -2.83, 0.0], [-7.861, -5.512, 1.965], [-5.896, 1.39, 1.965], [-7.861, 0.049, 1.965], [-9.826, -4.171, 1.965], [-3.93, -5.512, 1.965], [-1.965, 1.39, 1.965], [-3.93, 0.049, 1.965], [-5.896, -4.171, 1.965], [-3.93, -11.073, 1.965], [-1.965, -4.171, 1.965], [-7.861, -6.951, 3.931], [-5.896, 2.732, 3.931], [-7.861, -1.39, 3.931], [-9.826, -2.83, 3.931], [-3.93, -6.951, 3.931], [-5.896, -8.391, 3.931], [-3.93, -1.39, 3.931], [-5.896, -2.83, 3.931], [-7.861, 4.171, 3.931], [-1.965, -2.83, 3.931], [-7.867, -5.538, 5.935], [-5.887, 1.371, 5.871], [-7.86, 0.046, 5.869], [-9.83, -4.183, 5.909], [-3.933, -5.496, 5.878], [-1.969, 1.385, 5.888], [-3.932, 0.032, 5.893], [-5.911, -4.178, 5.931], [-3.934, -11.081, 5.885], [-1.964, -4.182, 5.886], [-3.916, -6.951, 7.846], [-3.942, -1.423, 7.868], [-7.88, -1.394, 7.826], [-7.86, 4.119, 7.826], [-7.869, -6.948, 7.976], [-1.99, -2.826, 7.816], [-5.895, -8.356, 7.806], [-5.881, 2.715, 7.804], [-9.813, -2.855, 7.875], [-5.922, -2.835, 7.91], [-3.828, 0.029, 9.789], [-4.02, -5.536, 9.785], [-7.827, 5.535, 9.772], [-7.97, 0.099, 9.721], [-2.05, -4.059, 9.853], [-5.861, 1.286, 9.722], [-1.903, 1.378, 9.69], [-9.838, -4.239, 9.838], [-7.835, -5.623, 10.08], [-5.943, -4.101, 9.964], [-7.438, 4.161, 11.775], [-5.654, 2.474, 11.72], [-1.549, -2.694, 11.838], [-3.428, -0.991, 11.981], [-8.345, -1.325, 11.649], [-10.245, -2.833, 11.679], [-4.144, -6.746, 11.948], [-5.888, -8.826, 11.837], [-7.291, -3.506, 12.164], [-7.76, -7.006, 12.23], [-4.188, -3.862, 12.334], [-6.078, -0.341, 12.723], [-3.558, 0.62, 14.063], [-1.923, -3.532, 14.178], [-10.546, -3.528, 13.978], [-5.924, -2.754, 14.159], [-8.495, 5.586, 13.972], [-7.613, 0.842, 14.725], [-5.72, 2.845, 14.535], [-5.652, -7.644, 14.334], [-8.086, -4.804, 14.687], [-9.738, -0.868, 14.211], [-2.567, -1.532, 15.643], [-4.391, -4.135, 16.005], [-5.999, -0.88, 16.31], [-7.788, -7.226, 16.339], [-8.702, 1.952, 16.958], [-11.139, -6.412, 16.565], [-2.854, 1.138, 16.768], [-2.687, -6.077, 17.01], [-7.795, -3.155, 17.032], [-10.945, -3.284, 16.722], [-3.389, -2.031, 18.006], [-5.549, 2.773, 18.418], [-5.709, -6.772, 18.071], [-8.978, -5.217, 18.501], [-8.472, -1.208, 18.967], [-8.643, 5.069, 19.106], [-5.989, -3.35, 19.323], [-3.122, -4.72, 19.356], [-4.887, -0.128, 19.636], [-6.619, -9.176, 19.608], [-6.017, -1.346, 22.482], [-2.562, -2.242, 21.54], [-7.083, 1.934, 22.018], [-4.808, -4.807, 22.464], [-9.51, -0.627, 22.252], [-7.88, -7.054, 21.34], [-4.121, -8.198, 20.999], [-8.501, -3.808, 21.843], [-3.016, 0.992, 22.408], [-11.405, -5.752, 22.449]]}, "structure_relaxed_in_r2scan": {"lattice_angstrom": [[-7.861, 5.561, 0.0], [-3.93, -11.122, 0.0], [-4.434, 0.877, 40.714]], "species": ["As", "Er", "Er", "Er", "Er", "Er", "Er", "Er", "Er", "Er", "Er", "As", "As", "As", "As", "Ga", "As", "P", "Er", "Er", "Er", "Er", "P", "Er", "Er", "Er", "Er", "Ga", "P", "Er", "Ga", "P", "Ga", "P", "Ga", "Ga", "P", "Ga", "Er", "Ga", "Ga", "Ga", "Ga", "Ga", "Ga", "Ga", "As", "As", "As", "As", "As", "Ga", "P", "Ga", "P", "Ga", "P", "Ga", "P", "Ga", "P", "As", "Ga", "As", "Ga", "As", "Ga", "As", "Ga", "As", "Ga", "Ga", "P", "Ga", "P", "Ga", "P", "Ga", "P", "Ga", "P", "As", "Ga", "As", "Ga", "As", "Ga", "As", "Ga", "As", "Ga", "Ga", "P", "Ga", "P", "Ga", "P", "Ga", "P", "Ga", "P", "As", "Ga", "As", "Ga", "As", "Ga", "As", "Ga", "As", "Ga", "Ga", "P", "Ga", "P", "Ga", "P", "Ga", "P", "Ga", "P", "As", "As", "As", "As", "As", "Ga", "Ga", "Ga", "Ga", "Ga", "Ga", "Ga", "Ga", "Ga", "P", "P", "P", "P", "Ga", "P", "As", "Ga", "Ga", "As", "As", "Ga", "As", "Ga", "Ga", "As", "Er", "Er", "Ga", "Ga", "P", "P", "Er", "P", "Er", "Er", "Er", "Er", "Ga", "Er", "Er", "P", "Er", "Ga", "Er", "P", "As", "Er", "Ga", "Er", "Er", "Er", "Er", "Er", "Er", "Er", "Er", "Ga", "Er", "Er", "Er", "Er", "Er", "Er", "Er", "Er", "Er", "Er"], "cartesian_positions_angstrom": [[-7.865, 0.55, -18.124], [-9.928, -3.13, -16.618], [-7.346, 2.55, -16.273], [-5.354, -7.281, -15.94], [-6.538, -4.213, -16.664], [-2.382, -5.043, -16.434], [-0.961, 0.058, -16.638], [-8.895, -6.503, -15.475], [-3.854, -2.039, -15.893], [-4.103, 1.344, -16.41], [-7.152, -0.929, -15.554], [-4.524, -4.872, -14.588], [-7.352, 4.172, -13.935], [-3.996, -9.164, -14.536], [-8.194, -3.329, -14.268], [-1.654, -2.585, -14.208], [-8.411, 0.767, -13.679], [-4.942, -0.897, -13.572], [-5.648, 1.786, -13.194], [-2.476, -6.86, -13.703], [-6.926, -5.585, -13.133], [-2.3, 0.162, -13.463], [-7.175, -8.274, -13.946], [-10.354, -4.676, -12.533], [-3.779, -3.287, -12.312], [-7.208, -1.587, -12.074], [-8.184, 3.26, -11.262], [-5.34, 4.269, -11.225], [-9.828, -2.291, -11.181], [-4.948, -8.114, -11.859], [-5.308, -5.484, -10.893], [-1.141, 0.389, -11.022], [-5.512, 1.701, -10.239], [-5.822, -3.263, -10.412], [-7.056, -7.151, -10.232], [-3.148, -6.15, -9.965], [-1.966, -4.071, -9.889], [-3.044, 1.222, -9.714], [-8.182, -4.307, -9.585], [-7.682, 0.326, -9.745], [-10.941, -5.308, -9.572], [-5.933, 2.655, -7.884], [-6.044, -8.469, -7.842], [-10.092, -3.118, -7.805], [-5.801, -2.525, -7.927], [-2.091, -2.766, -7.874], [-3.844, -1.104, -8.105], [-3.978, -7.046, -7.818], [-8.0, -1.428, -7.941], [-7.966, -6.818, -7.877], [-7.863, 4.152, -7.913], [-7.79, -5.448, -5.856], [-5.892, 1.359, -5.889], [-7.872, 0.024, -5.92], [-9.827, -4.245, -5.775], [-3.92, -5.502, -5.911], [-1.973, 1.382, -5.836], [-3.919, 0.01, -5.938], [-5.846, -4.081, -5.999], [-3.956, -11.104, -5.898], [-1.96, -4.153, -5.924], [-7.861, -6.951, -3.931], [-5.896, 2.732, -3.931], [-7.861, -1.39, -3.931], [-9.826, -2.83, -3.931], [-3.93, -6.951, -3.931], [-5.896, -8.391, -3.931], [-3.93, -1.39, -3.931], [-5.896, -2.83, -3.931], [-7.861, 4.171, -3.931], [-1.965, -2.83, -3.931], [-7.861, -5.512, -1.965], [-5.896, 1.39, -1.965], [-7.861, 0.049, -1.965], [-9.826, -4.171, -1.965], [-3.93, -5.512, -1.965], [-1.965, 1.39, -1.965], [-3.93, 0.049, -1.965], [-5.896, -4.171, -1.965], [-3.93, -11.073, -1.965], [-1.965, -4.171, -1.965], [-7.861, -6.951, 0.0], [-5.896, 2.732, 0.0], [-7.861, -1.39, 0.0], [-9.826, -2.83, 0.0], [-3.93, -6.951, 0.0], [-5.896, -8.391, 0.0], [-3.93, -1.39, 0.0], [-5.896, -2.83, 0.0], [-7.861, 4.171, 0.0], [-1.965, -2.83, 0.0], [-7.861, -5.512, 1.965], [-5.896, 1.39, 1.965], [-7.861, 0.049, 1.965], [-9.826, -4.171, 1.965], [-3.93, -5.512, 1.965], [-1.965, 1.39, 1.965], [-3.93, 0.049, 1.965], [-5.896, -4.171, 1.965], [-3.93, -11.073, 1.965], [-1.965, -4.171, 1.965], [-7.861, -6.951, 3.931], [-5.896, 2.732, 3.931], [-7.861, -1.39, 3.931], [-9.826, -2.83, 3.931], [-3.93, -6.951, 3.931], [-5.896, -8.391, 3.931], [-3.93, -1.39, 3.931], [-5.896, -2.83, 3.931], [-7.861, 4.171, 3.931], [-1.965, -2.83, 3.931], [-7.846, -5.523, 5.934], [-5.871, 1.383, 5.869], [-7.844, 0.058, 5.874], [-9.81, -4.168, 5.901], [-3.917, -5.486, 5.882], [-1.948, 1.393, 5.879], [-3.914, 0.043, 5.902], [-5.891, -4.153, 5.935], [-3.911, -11.074, 5.892], [-1.948, -4.169, 5.888], [-3.887, -6.93, 7.847], [-3.909, -1.39, 7.884], [-7.849, -1.363, 7.843], [-7.824, 4.13, 7.828], [-7.838, -6.926, 7.959], [-1.96, -2.808, 7.83], [-5.867, -8.344, 7.798], [-5.841, 2.717, 7.819], [-9.782, -2.836, 7.868], [-5.886, -2.809, 7.926], [-3.766, 0.057, 9.833], [-3.938, -5.506, 9.795], [-7.781, 5.559, 9.776], [-7.914, 0.122, 9.757], [-1.979, -4.038, 9.857], [-5.804, 1.312, 9.745], [-1.846, 1.412, 9.688], [-9.785, -4.218, 9.808], [-7.776, -5.602, 10.079], [-5.878, -4.079, 9.963], [-7.373, 4.206, 11.781], [-5.592, 2.511, 11.741], [-1.487, -2.656, 11.854], [-3.357, -0.944, 12.032], [-8.264, -1.299, 11.686], [-10.174, -2.808, 11.641], [-4.012, -6.671, 11.962], [-5.786, -8.728, 11.816], [-7.134, -3.432, 12.097], [-7.677, -6.959, 12.19], [-4.061, -3.83, 12.31], [-6.024, -0.277, 12.716], [-3.604, 0.524, 14.217], [-1.832, -3.511, 14.221], [-10.432, -3.568, 13.885], [-5.76, -2.717, 14.08], [-8.558, 5.714, 13.788], [-7.586, 0.815, 14.759], [-5.675, 2.809, 14.522], [-5.576, -7.623, 14.323], [-7.912, -4.802, 14.521], [-9.71, -0.873, 14.226], [-2.192, -1.479, 15.794], [-4.307, -4.125, 15.886], [-5.907, -0.826, 16.183], [-7.735, -7.184, 16.167], [-8.763, 1.677, 17.074], [-11.275, -6.525, 16.344], [-2.681, 1.257, 16.759], [-2.747, -6.148, 16.936], [-7.877, -3.118, 16.78], [-10.942, -3.419, 16.556], [-3.434, -2.094, 17.937], [-5.597, 2.72, 18.016], [-5.546, -6.769, 17.739], [-8.795, -5.314, 18.35], [-8.804, -1.526, 18.915], [-8.522, 4.82, 18.94], [-6.039, -3.282, 18.935], [-3.27, -4.853, 19.303], [-4.799, -0.022, 19.468], [-6.907, -8.692, 19.505], [-6.311, -1.792, 21.963], [-2.719, -2.382, 21.115], [-7.691, 1.355, 20.777], [-6.024, -5.965, 21.122], [-10.141, -0.616, 22.161], [-8.917, -7.754, 21.413], [-4.116, -8.699, 20.473], [-8.917, -4.08, 21.476], [-2.914, 0.72, 22.052], [-11.756, -6.232, 22.207]]}}, {"contact_face": "(0001)", "contact_strains_percent": [5.6, -6.9], "area_angstrom2": 87.4, "formula": "As28Er43Ga53P28", "electron_barrier_eV": 0.69, "hole_barrier_eV": 1.12, "interface_energy_J_per_m2": -2.45, "rough_electron_barriers_at_the_semiconductors_upper_and_lower_faces_from_the_field_in_its_middle_eV": [0.38, 1.0], "depth_of_the_deepest_atom_whose_bonding_differs_from_the_bulks_angstrom": 3.8, "k_mesh": [4, 2, 1], "largest_force_eV_per_angstrom": 0.048, "relaxation_settled": true, "thickest_mixed_layer_angstrom": 5.4, "contact_atoms": 43, "contact_atoms_over_3.6_angstrom_from_the_semiconductors": 10, "structure_from_the_learned_potential": {"lattice_angstrom": [[3.93, 5.561, 0.0], [-11.791, 5.561, 0.0], [-0.497, -1.12, 41.666]], "species": ["Er", "Er", "Er", "Er", "Er", "Er", "Er", "Er", "P", "Ga", "P", "P", "Ga", "Er", "Er", "Er", "Er", "Er", "Ga", "Er", "As", "Ga", "As", "P", "As", "Er", "Er", "As", "Ga", "Er", "Ga", "Ga", "P", "P", "P", "P", "Ga", "Ga", "Ga", "Ga", "Ga", "Ga", "Ga", "Ga", "As", "As", "As", "As", "Ga", "P", "Ga", "P", "Ga", "P", "Ga", "P", "As", "Ga", "As", "Ga", "As", "Ga", "As", "Ga", "Ga", "P", "Ga", "P", "Ga", "P", "Ga", "P", "As", "Ga", "As", "Ga", "As", "Ga", "As", "Ga", "Ga", "P", "Ga", "P", "Ga", "P", "Ga", "P", "As", "Ga", "As", "Ga", "As", "Ga", "As", "Ga", "Ga", "P", "Ga", "P", "Ga", "P", "Ga", "P", "As", "As", "As", "Ga", "Ga", "As", "Ga", "Ga", "Ga", "Ga", "P", "Ga", "P", "P", "P", "Er", "Er", "Ga", "Er", "As", "As", "Er", "Ga", "Er", "As", "Er", "Er", "Er", "Er", "Er", "As", "Ga", "Er", "Er", "Er", "Er", "Er", "Er", "Er", "Er", "Er", "Er", "Er", "Er", "Er", "Er", "Er", "Er"], "cartesian_positions_angstrom": [[0.349, 6.785, -20.11], [-7.028, 7.944, -18.985], [-3.976, 6.666, -18.551], [-5.287, 3.464, -18.546], [1.705, 3.684, -18.3], [-1.666, 4.03, -18.495], [-4.831, 10.594, -17.877], [3.573, 6.36, -18.499], [-7.515, 9.631, -16.889], [0.141, 6.42, -17.419], [-3.308, 8.553, -16.725], [-3.679, 4.715, -16.678], [0.014, 2.728, -16.253], [-9.199, 8.252, -14.913], [-5.54, 8.506, -15.254], [-2.802, 2.624, -15.161], [-2.236, 6.474, -15.132], [-5.959, 4.75, -15.074], [1.006, 5.125, -15.507], [-7.681, 11.263, -14.675], [-8.652, 5.509, -14.387], [-0.344, 2.596, -13.611], [-4.745, 6.66, -13.386], [-1.564, 4.561, -13.163], [-1.009, 8.233, -13.196], [0.951, 5.779, -12.465], [-7.372, 6.973, -12.129], [-8.237, 9.746, -12.251], [-3.776, 4.591, -12.143], [-3.444, 8.319, -11.562], [1.546, 2.668, -11.881], [-0.67, 3.636, -11.03], [-1.855, 1.63, -10.072], [-9.743, 6.834, -10.009], [-5.777, 7.062, -9.852], [-2.039, 7.025, -9.65], [-7.89, 11.142, -10.055], [-7.675, 5.28, -9.941], [-3.93, 5.536, -9.817], [-0.146, 5.706, -9.696], [-9.802, 8.242, -7.975], [-1.959, 2.729, -7.886], [-5.897, 8.3, -7.867], [-2.006, 8.304, -7.71], [-7.876, 9.733, -8.022], [-3.944, 4.134, -7.854], [-7.872, 4.206, -7.781], [0.04, 4.168, -7.827], [-7.867, 5.667, -5.846], [-5.892, 6.969, -5.896], [-3.932, 5.6, -5.893], [-1.958, 6.915, -5.832], [-0.002, 0.007, -5.954], [-9.844, 6.96, -5.948], [0.028, 5.609, -5.86], [-1.945, 1.382, -5.923], [-7.861, 4.171, -3.931], [-5.896, 8.293, -3.931], [-3.93, 4.171, -3.931], [-1.965, 8.293, -3.931], [-7.861, 9.732, -3.931], [-9.826, 8.293, -3.931], [0.0, 4.171, -3.931], [-1.965, 2.732, -3.931], [-7.861, 5.61, -1.965], [-5.896, 6.951, -1.965], [-3.93, 5.61, -1.965], [-1.965, 6.951, -1.965], [0.0, 0.049, -1.965], [-9.826, 6.951, -1.965], [0.0, 5.61, -1.965], [-1.965, 1.39, -1.965], [-7.861, 4.171, 0.0], [-5.896, 8.293, 0.0], [-3.93, 4.171, 0.0], [-1.965, 8.293, 0.0], [-7.861, 9.732, 0.0], [-9.826, 8.293, 0.0], [0.0, 4.171, 0.0], [-1.965, 2.732, 0.0], [-7.861, 5.61, 1.965], [-5.896, 6.951, 1.965], [-3.93, 5.61, 1.965], [-1.965, 6.951, 1.965], [0.0, 0.049, 1.965], [-9.826, 6.951, 1.965], [0.0, 5.61, 1.965], [-1.965, 1.39, 1.965], [-7.861, 4.171, 3.931], [-5.896, 8.293, 3.931], [-3.93, 4.171, 3.931], [-1.965, 8.293, 3.931], [-7.861, 9.732, 3.931], [-9.826, 8.293, 3.931], [0.0, 4.171, 3.931], [-1.965, 2.732, 3.931], [-7.852, 5.612, 5.867], [-5.878, 6.932, 5.878], [-3.906, 5.587, 5.886], [-1.962, 6.936, 5.902], [-0.051, 0.027, 5.908], [-9.845, 6.891, 5.858], [0.006, 5.597, 5.901], [-1.982, 1.388, 5.93], [-3.91, 4.118, 7.83], [-7.834, 4.166, 7.846], [-0.019, 4.157, 7.902], [-9.809, 8.243, 7.727], [-5.968, 8.302, 7.757], [-7.905, 9.806, 7.97], [-1.938, 8.235, 7.871], [-1.947, 2.616, 7.975], [-7.548, 5.725, 9.705], [-3.915, 5.566, 9.735], [-2.035, 7.039, 9.915], [-0.732, 5.119, 10.124], [-9.562, 7.085, 9.853], [-5.766, 7.18, 9.886], [-1.954, 1.531, 10.062], [1.985, 4.304, 10.288], [-6.191, 10.02, 10.333], [-0.912, 3.089, 11.739], [0.03, 7.422, 11.954], [-7.817, 4.584, 11.938], [-4.091, 4.605, 11.962], [-3.838, 7.405, 12.126], [-10.543, 7.224, 12.052], [-7.594, 7.358, 12.283], [-8.081, 10.115, 12.47], [-0.946, 1.262, 14.075], [1.508, 3.616, 14.123], [-5.945, 4.822, 14.024], [-9.708, 4.876, 14.136], [-2.177, 4.701, 14.041], [0.22, 6.222, 14.655], [-4.91, 7.532, 14.851], [-7.418, 6.977, 16.33], [-2.075, 7.67, 15.838], [-2.631, 2.478, 16.818], [-10.653, 7.226, 17.174], [-0.335, 4.947, 17.276], [-8.614, 10.17, 17.101], [-4.412, 5.491, 17.205], [-4.859, 9.363, 17.415], [1.136, 3.403, 19.995], [-1.441, 1.18, 19.804], [-1.232, 7.674, 19.153], [-4.49, 7.713, 20.509], [-7.596, 8.175, 19.545], [-2.789, 4.442, 19.976], [-6.516, 4.987, 19.974], [-9.971, 5.576, 20.474]]}, "structure_relaxed_in_r2scan": {"lattice_angstrom": [[3.93, 5.561, 0.0], [-11.791, 5.561, 0.0], [-0.82, -1.528, 40.875]], "species": ["Er", "Er", "Er", "Er", "Er", "Er", "Er", "Er", "P", "Ga", "P", "P", "Ga", "Er", "Er", "Er", "Er", "Er", "Ga", "Er", "As", "Ga", "As", "P", "As", "Er", "Er", "As", "Ga", "Er", "Ga", "Ga", "P", "P", "P", "P", "Ga", "Ga", "Ga", "Ga", "Ga", "Ga", "Ga", "Ga", "As", "As", "As", "As", "Ga", "P", "Ga", "P", "Ga", "P", "Ga", "P", "As", "Ga", "As", "Ga", "As", "Ga", "As", "Ga", "Ga", "P", "Ga", "P", "Ga", "P", "Ga", "P", "As", "Ga", "As", "Ga", "As", "Ga", "As", "Ga", "Ga", "P", "Ga", "P", "Ga", "P", "Ga", "P", "As", "Ga", "As", "Ga", "As", "Ga", "As", "Ga", "Ga", "P", "Ga", "P", "Ga", "P", "Ga", "P", "As", "As", "As", "Ga", "Ga", "As", "Ga", "Ga", "Ga", "Ga", "P", "Ga", "P", "P", "P", "Er", "Er", "Ga", "Er", "As", "As", "Er", "Ga", "Er", "As", "Er", "Er", "Er", "Er", "Er", "As", "Ga", "Er", "Er", "Er", "Er", "Er", "Er", "Er", "Er", "Er", "Er", "Er", "Er", "Er", "Er", "Er", "Er"], "cartesian_positions_angstrom": [[1.014, 6.882, -19.631], [-6.73, 8.19, -18.665], [-3.954, 6.399, -18.522], [-5.076, 3.175, -18.278], [1.928, 3.837, -18.152], [-1.428, 4.024, -18.222], [-4.693, 11.053, -17.375], [4.173, 6.299, -18.69], [-7.418, 9.855, -16.686], [-0.038, 6.347, -17.143], [-3.438, 8.573, -16.915], [-3.578, 4.621, -16.544], [0.224, 2.457, -16.322], [-9.059, 8.242, -14.827], [-5.551, 8.444, -15.3], [-2.769, 2.502, -15.113], [-2.283, 6.451, -15.048], [-5.923, 4.706, -15.094], [0.991, 4.932, -15.388], [-7.496, 11.248, -14.363], [-8.563, 5.35, -14.253], [-0.157, 2.826, -13.824], [-4.758, 6.639, -13.405], [-1.727, 4.51, -13.181], [-1.034, 8.229, -13.222], [0.827, 5.653, -12.465], [-7.37, 7.039, -12.172], [-8.399, 9.772, -12.095], [-3.883, 4.589, -12.091], [-3.453, 8.42, -11.701], [1.54, 2.481, -11.942], [-0.721, 3.459, -11.176], [-1.91, 1.605, -10.061], [-9.782, 6.815, -9.935], [-5.83, 7.093, -9.887], [-2.119, 7.05, -9.739], [-7.941, 11.154, -9.975], [-7.745, 5.326, -9.965], [-4.005, 5.561, -9.817], [-0.288, 5.606, -9.784], [-9.859, 8.236, -7.969], [-2.003, 2.726, -7.895], [-5.929, 8.311, -7.887], [-2.047, 8.286, -7.764], [-7.923, 9.729, -7.961], [-3.99, 4.134, -7.848], [-7.898, 4.207, -7.804], [-0.016, 4.18, -7.827], [-7.89, 5.656, -5.876], [-5.914, 6.975, -5.898], [-3.962, 5.601, -5.905], [-1.987, 6.925, -5.847], [-0.024, 0.024, -5.944], [-9.863, 6.969, -5.923], [-0.006, 5.614, -5.874], [-1.976, 1.389, -5.911], [-7.861, 4.171, -3.931], [-5.896, 8.293, -3.931], [-3.93, 4.171, -3.931], [-1.965, 8.293, -3.931], [-7.861, 9.732, -3.931], [-9.826, 8.293, -3.931], [0.0, 4.171, -3.931], [-1.965, 2.732, -3.931], [-7.861, 5.61, -1.965], [-5.896, 6.951, -1.965], [-3.93, 5.61, -1.965], [-1.965, 6.951, -1.965], [0.0, 0.049, -1.965], [-9.826, 6.951, -1.965], [0.0, 5.61, -1.965], [-1.965, 1.39, -1.965], [-7.861, 4.171, 0.0], [-5.896, 8.293, 0.0], [-3.93, 4.171, 0.0], [-1.965, 8.293, 0.0], [-7.861, 9.732, 0.0], [-9.826, 8.293, 0.0], [0.0, 4.171, 0.0], [-1.965, 2.732, 0.0], [-7.861, 5.61, 1.965], [-5.896, 6.951, 1.965], [-3.93, 5.61, 1.965], [-1.965, 6.951, 1.965], [0.0, 0.049, 1.965], [-9.826, 6.951, 1.965], [0.0, 5.61, 1.965], [-1.965, 1.39, 1.965], [-7.861, 4.171, 3.931], [-5.896, 8.293, 3.931], [-3.93, 4.171, 3.931], [-1.965, 8.293, 3.931], [-7.861, 9.732, 3.931], [-9.826, 8.293, 3.931], [0.0, 4.171, 3.931], [-1.965, 2.732, 3.931], [-7.858, 5.614, 5.884], [-5.883, 6.943, 5.885], [-3.916, 5.586, 5.904], [-1.971, 6.946, 5.901], [-0.055, 0.031, 5.924], [-9.85, 6.906, 5.846], [-0.01, 5.594, 5.911], [-1.997, 1.391, 5.932], [-3.924, 4.122, 7.852], [-7.848, 4.19, 7.862], [-0.046, 4.135, 7.885], [-9.81, 8.251, 7.733], [-5.973, 8.319, 7.783], [-7.913, 9.822, 7.971], [-1.968, 8.248, 7.883], [-1.964, 2.592, 8.026], [-7.576, 5.744, 9.717], [-3.976, 5.595, 9.746], [-2.066, 7.036, 9.915], [-0.635, 5.211, 10.064], [-9.565, 7.096, 9.824], [-5.81, 7.243, 9.926], [-1.831, 1.524, 10.143], [1.99, 4.318, 10.284], [-6.24, 10.064, 10.36], [-0.871, 3.206, 11.699], [-0.001, 7.476, 11.846], [-7.864, 4.584, 11.921], [-4.143, 4.629, 11.962], [-3.866, 7.413, 12.1], [-10.53, 7.233, 12.0], [-7.638, 7.375, 12.258], [-8.131, 10.048, 12.466], [-0.998, 1.272, 13.896], [1.397, 3.671, 14.01], [-6.012, 4.814, 14.021], [-9.786, 4.969, 14.071], [-2.176, 4.769, 13.976], [0.208, 6.305, 14.486], [-4.926, 7.532, 14.77], [-7.432, 6.984, 16.247], [-1.979, 7.748, 15.913], [-2.524, 2.566, 16.62], [-10.729, 7.253, 16.734], [-0.175, 5.024, 17.013], [-8.422, 10.142, 16.873], [-4.287, 5.517, 16.947], [-4.87, 9.316, 17.132], [1.324, 3.287, 19.45], [-1.297, 1.224, 19.424], [-0.875, 7.757, 19.181], [-4.363, 7.602, 20.174], [-7.379, 8.096, 19.334], [-2.464, 4.541, 19.668], [-6.538, 4.915, 19.324], [-9.839, 5.503, 19.905]]}}], "notes_on_the_results": {"known_limit": "Where our DFT code holds a lanthanide's 4f shell in the core, it uses pslibrary's PAW files with an added f projector. That projector was set by agreement with VASP, so a repeat in VASP isn't wholly independent. ", "notes": ["in cell 1 the two interfaces together are rich in the semiconductor's anions, as the search could choose among a face's endings and add atoms; a real contact with fewer to draw on could have another barrier", "the chemical potentials given are in the middle of the range that the two crystals allow; the search could add or remove atoms at those, as if from a reservoir, and the interface energy includes what that gained; had the two crystals been their only source, with pure elements left over, the same cells would give about −2.4 J/m², or less if those elements reacted in turn", "in all of its cells the two crystals have mixed, so the interface isn't abrupt: the barrier there is that of the mixed layer found, and not of the contact's own crystal and face, and the interface energy includes the heat of that reaction, as far as this thin cell and short search let it go", "in cells 1, 2 and 3 the thin contact has sheared, changed its structure or lost its order, as most atoms in its middle have left its crystal's sites, and the interface energy includes what that gained", "the learned potential has this contact's own cell up to 4% from r²SCAN's, so its choice of cells, and the strain energy that the interface energy rests on, are less sure"]}, "run_times": ["structure search with the learned potential PET-MAD, 3 runs (152 to 193 atoms): 655 to 901 s each on 16 vCPUs (AMD EPYC, Intel Xeon).", "r²SCAN relaxation in our DFT code, 2 runs (190 to 193 atoms): 210 to 877 s each on 60 vCPUs (AMD EPYC).", "r²SCAN single point in our DFT code (190 atoms): 1,199 s on 60 vCPUs (AMD EPYC).", "r²SCAN single point in our DFT code (193 atoms): 188 s on 60 vCPUs (AMD EPYC).", "r²SCAN relaxation in our DFT code (152 atoms): 419 s on 16 vCPUs (AMD EPYC).", "r²SCAN single point in our DFT code (152 atoms): 230 s on 16 vCPUs (AMD EPYC)."]}